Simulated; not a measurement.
{"formula": "RbNa2AsS4", "space_group": "I-42m", "property": "electric field gradients and quadrupole couplings", "method": {"name": "r²SCAN+rVV10", "program": "dft", "known_error": "In our tests on 74 crystals, 83 quadrupole couplings of various elements lay typically 10% from the measured ones, and within 25% four times in five, though small ones can be far off."}, "notes": ["The gradients are for atoms at rest. Vzz is the tensor's principal value of largest size. A coupling is the size of eQVzz/h, for the isotope's tabulated quadrupole moment Q (Stone, IAEA, INDC(NDS)-0833, 2021).", "The remaining notes are on the crystal's structure and ground state.", "The gap in r²SCAN+rVV10 is typically 20 to 30% too narrow, by our tests."], "values": {"sites": {"Rb": {"Vzz_1e21_V_per_m2": -2.11, "asymmetry": 0.0, "isotope": "87Rb", "quadrupole_coupling_size_MHz": 6.83, "highest_NQR_line_MHz": 3.41}, "Na": {"Vzz_1e21_V_per_m2": 1.4, "asymmetry": 0.0, "isotope": "23Na", "quadrupole_coupling_size_MHz": 3.51, "highest_NQR_line_MHz": 1.76}, "As": {"Vzz_1e21_V_per_m2": 0.58, "asymmetry": 0.0, "Vzz_axis": "along c", "isotope": "75As", "quadrupole_coupling_size_MHz": 4.35, "highest_NQR_line_MHz": 2.17}, "S": {"Vzz_1e21_V_per_m2": 22.1, "asymmetry": 0.02, "isotope": "33S", "quadrupole_coupling_size_MHz": 37.0, "highest_NQR_line_MHz": 18.5}}}, "structure": {"cell": {"a": 7.117, "c": 8.303}, "sites": [["Rb", "2a", 0, 0, 0], ["Na", "4d", 0, 0.5, 0.25], ["As", "2b", 0, 0, 0.5], ["S", "8i", 0.1794, 0.1794, 0.3544]], "relaxed_in": "r²SCAN+rVV10", "starting_structure": "a calculated one from the Alexandria database"}, "ground_state": {"method": "r²SCAN+rVV10", "program": "dft", "energy_above_hull_meV_per_atom": 8, "magnetic_order": "none"}, "notes_on_the_results": {"notes": ["By Löwdin's projections, As's p orbital along the axis of Vzz holds 0.92 electrons, and the two across it 0.90 each on average. These counts move charge from anions to cations, so they compare only between sites with like neighbours, and to about 0.03 electron. In our tests an imbalance of under 0.2 electron followed the gradient poorly."]}, "run_times": {"this_property": ["r²SCAN+rVV10 single point with electric field gradients (8 atoms, 192 k-points): 16 s on 4 vCPUs (Intel Xeon).", "r²SCAN+rVV10 single point (8 atoms, 192 k-points): 21 s on 4 vCPUs (Intel Xeon).", "Together these used 2.5 vCPU-minutes."]}}